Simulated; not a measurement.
{"formula": "Ba3SnTe4", "space_group": "P4/mmm", "property": "band gap under pressure", "method": {"name": "r²SCAN+rVV10, from cells of slightly less and more volume with the shape and atoms relaxed, at 0 K", "program": "dft", "known_error": "In our tests of r²SCAN on nine mostly stiff crystals without moments, the gap's dE/d ln V was on average 1.0 eV from the measured one and its dE/dP 7 meV per GPa, though a soft crystal's error per GPa can be many times that."}, "notes": ["The slopes leave out spin–orbit coupling, which can change them.", "The remaining notes are on the crystal's structure and ground state.", "Without spin–orbit coupling, a narrow gap in r²SCAN+rVV10 of a compound of Sb, Te, Hg or Tl can be too wide as well as too narrow.", "With spin–orbit coupling a gap in r²SCAN+rVV10 is usually too narrow, so it needn't be nearer the real one than the gap without."], "caution": "Some of these results are doubtful; see the notes after them.", "structure": {"cell": {"a": 4.863, "c": 13.746}, "sites": [["Ba", "1a", 0, 0, 0], ["Ba", "2h", 0.5, 0.5, 0.2551], ["Sn", "1b", 0, 0, 0.5], ["Te", "1c", 0.5, 0.5, 0], ["Te", "1d", 0.5, 0.5, 0.5], ["Te", "2g", 0, 0, 0.2601]], "relaxed_in": "r²SCAN+rVV10", "starting_structure": "a calculated one from the Alexandria database"}, "values": {"gap_slope_with_pressure_meV_per_GPa": -28.1, "gap_slope_with_log_volume_eV": 0.97, "least_direct_gap_slope_with_log_volume_eV": 0.92, "hydrostatic_bulk_modulus_GPa": 34.4}, "ground_state": {"method": "r²SCAN+rVV10", "program": "dft", "energy_above_hull_meV_per_atom": 59, "band_gap_eV": 1.15, "band_gap_with_spin_orbit_eV": 1.02, "magnetic_order": "none"}, "notes_on_the_results": {"notes": ["With 2% less and more volume (steps of 0.02 in ln V), and the shape and atoms relaxed, the pressure changes by +0.72 and −0.66 GPa, which is a bulk modulus of 34.4 GPa. Each 1% of volume changes a by 0.33% and c by 0.34%.", "The r²SCAN+rVV10 gap changes by −20 meV when squeezed and by +19 meV when stretched, so dE/d ln V is 0.97 eV and dE/dP is −28.1 meV per GPa.", "The least direct gap changes by −19 meV when squeezed and by +18 meV when stretched, so its dE/d ln V is 0.92 eV and its dE/dP is −26.8 meV per GPa.", "A slope of under 1 eV in the volume is within the method's error, so even its sign is unsure."]}, "run_times": {"this_property": ["r²SCAN+rVV10 relaxation in a fixed cell, 5 runs (8 atoms, 128 k-points): from 8 s (1 step) to 11 s (4 steps) on 16 vCPUs (AMD EPYC), summing to 48 s.", "r²SCAN+rVV10 single point with band energies, 3 runs (8 atoms, 32 k-points, bands at 22 k-points): 11 to 12 s each on 4 vCPUs (AMD EPYC), summing to 34 s.", "Together these used 15 vCPU-minutes."]}}